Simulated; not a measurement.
{"formula": "BaBr4", "space_group": "P-1", "property": "refractive index and optical absorption", "method": {"name": "r²SCAN+rVV10 by independent particles, moved to HSE06's gap, without excitons, local fields, phonons or spin–orbit coupling", "program": "dft", "known_error": "In our tests on 54 crystals with direct gaps over 1.2 eV, it missed the refractive index measured below the gap by 3% on average, while Abbe numbers were about a quarter too high, and absorption near the edge was often only half the measured."}, "notes": ["Local fields, which are strong in a molecule or a molecular ion, would lower the index most along its bonds, and can halve the birefringence.", "The onsets share the error of HSE06's gap. In our tests on 150 semiconductors to which it gave 1 to 4 eV, HSE06 missed the measured gap by 0.3 eV on average, and was up to about 1 eV too narrow in ionic ones.", "Coordinates of k are in the reciprocal axes of the conventional cell.", "The remaining notes are on the crystal's structure and ground state.", "The gap of a halide in r²SCAN+rVV10 is typically 25 to 35% too narrow, by our tests."], "caution": "Some of these results are doubtful; see the notes after them.", "structure": {"cell": {"a": 5.299, "b": 8.267, "c": 8.009, "alpha": 109.97, "beta": 90.38, "gamma": 94.83}, "sites": [["Ba", "2i", 0.2281, 0.3774, 0.1978], ["Br", "2i", 0.0801, 0.0106, 0.7737], ["Br", "2i", 0.2444, 0.3786, 0.6032], ["Br", "2i", 0.2857, 0.7075, 0.0563], ["Br", "2i", 0.3994, 0.8382, 0.6073]], "relaxed_in": "r²SCAN+rVV10", "starting_structure": "a calculated one from the Alexandria database"}, "values": {"refractive_index_at_long_wavelengths": 2.14, "electronic_permittivity": 4.79, "refractive_index_at_589_nm": 2.29, "refractive_index_at_589_nm_by_polarisation": {"at 41° from b": 1.83, "at 23° from c": 1.85, "at 44° from a": 3.21}, "birefringence_at_long_wavelengths": 1.016, "birefringence_at_589_nm": 1.382, "abbe_number": 8.1, "onset_of_direct_absorption_at_1_per_μm_eV": 3.22, "onset_above_band_gap_eV": 0.26, "onset_of_direct_absorption_at_10_per_μm_eV": 3.31, "direct_absorption_at_589_nm_per_μm": 0, "efficiency_of_an_ideal_solar_cell_0.5_μm_thick_by_direct_absorption_percent": 2.9}, "ground_state": {"method": "r²SCAN+rVV10", "program": "dft", "energy_above_hull_meV_per_atom": 25, "magnetic_order": "none"}, "notes_on_the_results": {"notes": ["Every transition is moved up by 0.85 eV, which makes the least direct gap 3.01 eV, as in HSE06. The band gap in HSE06 is 2.97 eV, and without phonons nothing is absorbed between the two.", "The transition across r²SCAN+rVV10's least direct gap, at the zone-boundary point k = (0.5, −0.5, 0.5), is weak: its Kane energy 2|p|²/m is 0.03 eV, as a mean over polarisations. The first transition at that point whose mean Kane energy is 1 eV or more lies 0.49 eV higher.", "Some polarisation reaches 1 per μm at 3.13 eV, and at 3.39 eV all of them do, a spread of 0.26 eV. The first polarisation lies at 50° from a and the last at 45° from a, 87° apart.", "Up to 10 eV, the mean ε₂, smoothed by 0.1 eV, has peaks of 11 at 3.5 eV and 5.5 at 8.0 eV.", "The mean indices, the absorption, its onsets and the efficiency are from n and k averaged over the three principal polarisations, whose permittivities are the eigenvalues of the complex tensor. The electronic permittivity is the mean of those eigenvalues in the static limit, and so needn't be the mean index squared.", "Sunlight (AM1.5G) offers 2.0 mA/cm² above the band gap of 2.97 eV, of which a film 500 nm thick on a mirror, with no reflection at its front, absorbs 1.2. With only the radiative loss of a perfect absorber with that gap, a film's efficiency would be 2.9%.", "Spin–orbit coupling, which is left out, narrows the band gap by 0.05 eV, and may move the onsets by as much."]}, "run_times": {"this_property": ["HSE06 single point with band energies (10 atoms, 40 k-points, bands at 6 k-points): 13 s on 16 vCPUs (Intel Xeon 6975P-C).", "r²SCAN+rVV10 single point with independent-particle optics (10 atoms, 54 k-points, 105 bands, k·p interpolation between the k-points): 73 s on 4 vCPUs (Intel Xeon).", "r²SCAN+rVV10 single point with independent-particle optics (10 atoms, 54 k-points, 1 k-point for the optics, 31 empty bands): 44 s on 4 vCPUs (Intel Xeon).", "Together these used 11 vCPU-minutes."]}}